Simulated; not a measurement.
{"formula": "Tl2Cd2TeO6", "space_group": "C2/m", "property": "effective masses", "method": {"name": "r²SCAN without spin–orbit coupling or phonons, as the bare bands' conductivity masses, averaged over each edge's carriers at 300 K", "program": "The DFT code and BoltzTraP2 26.3.1", "known_error": "In our tests against HSE06 with spin–orbit coupling, r²SCAN's mean masses were 8% off for the electrons of 12 semiconductors and 13% off for the holes of nine, which were mostly too light."}, "notes": ["A carrier's mass is the harmonic mean over directions.", "The distance to the next band is the least at one k-point, among the states within 0.1 eV of the edge.", "Spin–orbit coupling on its heavy atoms can change the masses markedly.", "Coordinates of k are in the reciprocal axes of the conventional cell.", "The remaining notes are on the crystal's structure and ground state.", "The gap of an oxide of Zn, Cd, In or tetravalent Sn in r²SCAN is often half the real one."], "values": {"electron_mass_mₑ": 0.27, "electron_masses_by_direction_mₑ": {"normal to the ab plane": 0.22, "along b": 0.3, "along a": 0.32}, "electron_density_of_states_mass_mₑ": 0.27, "effective_density_of_conduction_states_at_300_K_per_cm3": 3.5e+18, "conduction_bottom_at": "zone-boundary point k = (0, 0, 0.5)", "distance_to_the_next_conduction_band_eV": 1.62, "hole_mass_mₑ": 0.84, "hole_masses_by_direction_mₑ": {"at 2° from [10−1]": 0.4, "along b": 1.3, "at 11° from [101]": 3.3}, "hole_density_of_states_mass_mₑ": 1.7, "effective_density_of_valence_states_at_300_K_per_cm3": 5.6e+19, "valence_top_at": "near k = (0.1, 0, 0.1)", "distance_to_the_next_valence_band_eV": 0.5}, "structure": {"cell": {"a": 5.765, "b": 9.859, "c": 6.69, "beta": 106.25}, "sites": [["Tl", "4g", 0, 0.173, 0], ["Cd", "4h", 0, 0.336, 0.5], ["Te", "2c", 0, 0, 0.5], ["O", "4i", 0.2181, 0, 0.3207], ["O", "8j", 0.1994, 0.1422, 0.6652]], "relaxed_in": "r²SCAN", "starting_structure": "a calculated one, made by putting other elements into a structure from the Materials Project or the Crystallography Open Database and relaxing it with the learned potential PET-OMat"}, "ground_state": {"method": "r²SCAN", "program": "dft", "energy_above_hull_meV_per_atom": 38, "magnetic_order": "none"}, "run_times": {"this_property": ["r²SCAN single point with band energies (11 atoms, 48 k-points, bands at 88 k-points): 27 s on 4 vCPUs (Intel Xeon).", "r²SCAN single point with band energies, 4 runs (11 atoms, 48 k-points): from 10 s (bands at 257 k-points) to 27 s (bands at 320 k-points) on 16 vCPUs (Intel Xeon), summing to 58 s.", "BoltzTraP2, band interpolation and Boltzmann transport (11 atoms, 3 bands, 589 irreducible k-points): 6 s on 4 vCPUs (AMD EPYC).", "Together these used 18 vCPU-minutes."]}}